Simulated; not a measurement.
{"formula": "SrCaNF", "space_group": "R3m", "property": "point defect", "of": {"defect": "Co on Ca's site"}, "method": {"name": "HSE06 supercell at one k-point, with the atoms held where r²SCAN left them after a search in PBEsol, and corrected for its size", "program": "VASP 6.6.1, with our DFT code for the band gap and the permittivities, and pydefect 0.10.1 for the correction", "known_error": "Twelve levels of V to Ni in five semiconductors, none an oxide or halide, lay 0.2 eV too near the valence band on average and up to 0.75."}, "notes": ["Charges from +3 to −3 were calculated, in a supercell of 48 atoms whose images lie 9.6 Å apart. There, at one mean-value k-point, away from Γ, VASP relaxed 39 defect structures with PBEsol, and then, with r²SCAN, the best at each charge that the defect held. A relaxation stops, often at its first step in the second functional, once it is predicted to gain under 4 meV more in the first or 8 meV in the second, and that gain is counted. One that runs out of steps may have up to 50 meV left. The size correction (after Kumagai and Oba) uses a static permittivity of 12 to 22 by axis.", "Only the nearest neighbours are listed, so longer bonds may be left out.", "The remaining notes are on the crystal's structure and ground state.", "The gap in r²SCAN is typically 20 to 30% too narrow, by our tests."], "caution": "Some of these results are doubtful; see the notes after them.", "values": {"host_band_gap_eV": 2.85, "stable_charges": [2, 1, 0, -1], "transition_levels": [{"charges": "+2/+1", "above_valence_band_eV": 0.29, "below_conduction_band_eV": 2.56}, {"charges": "+1/0", "above_valence_band_eV": 1.32, "below_conduction_band_eV": 1.53}, {"charges": "0/-1", "above_valence_band_eV": 2.4, "below_conduction_band_eV": 0.45}]}, "structure": {"cell": {"a": 3.644, "c": 17.791}, "sites": [["Sr", "3a", 0, 0, 0], ["Ca", "3a", 0, 0, 0.4805], ["N", "3a", 0, 0, 0.7462], ["F", "3a", 0, 0, 0.2378]], "relaxed_in": "r²SCAN", "starting_structure": "a calculated one from the Open Quantum Materials Database"}, "ground_state": {"method": "r²SCAN", "program": "our DFT code", "energy_above_hull_meV_per_atom": 21, "magnetic_order": "none"}, "notes_on_the_results": {"notes": ["VASP then ran HSE06 on six of the defect's structures and on the perfect cell, with the atoms held. Those are the states that were stable in r²SCAN or might become so, with any other spin that lay lowest in PBEsol but that neither of the two could hold, and the hybrid hasn't tested any other charge. The valence-band top is the perfect cell's highest level, moved by r²SCAN's step from its k-point to the true top, and the gap of 2.9 eV is HSE06's by our DFT code.", "As the Fermi level rises through the gap, the defect's charge goes from +2 to +1, then 0, then −1. (+2/+1) lies 0.29 eV above the valence-band top and 2.56 eV below the conduction-band bottom. (+1/0) lies 1.32 eV above the valence-band top and 1.53 eV below the conduction-band bottom. (0/−1) lies 2.40 eV above the valence-band top and 0.45 eV below the conduction-band bottom.", "Counting from the valence-band top, the study from r²SCAN's energies, in the same gap, has (+3/+2) at 0.41 eV; (+2/+1) at 0.71 eV; (+1/0) at 1.68 eV; (0/−1) at 2.28 eV.", "At a charge of +1, with four unpaired electrons and 77% of the atoms' spin on one Co, it has 3 N at 1.89 Å, where Ca had 3 N at 2.42 Å and 3 F at 2.65 Å (of which 3 F are now 3.43 Å away), and lies 0.8 Å off the site. At a charge of 0, with three unpaired electrons and 89% of the atoms' spin on one Co, it has 3 N at 1.95 to 2.06 Å, where Ca had 3 N at 2.42 Å and 3 F at 2.65 Å (of which 3 F are now 3.43 to 3.49 Å away), and lies 0.8 Å off the site. At a charge of +2, with three unpaired electrons and 82% of the atoms' spin on one Co, it has 3 N at 1.80 Å, where Ca had 3 N at 2.42 Å and 3 F at 2.65 Å (of which 3 F are now 3.43 to 3.48 Å away), and lies 0.8 Å off the site. At a charge of −1, with two unpaired electrons and 96% of the atoms' spin on one Co, it has 3 N at 2.09 Å, where Ca had 3 N at 2.42 Å and 3 F at 2.65 Å (of which 3 F are now 3.45 Å away), and lies 0.8 Å off the site.", "Where Co has a partly filled d or f shell, its levels are less sure, since its structures and spins come from semilocal functionals, and a hybrid too can misplace such a shell. That near the valence-band top, and at so high a charge, (+2/+1) may not lie in the gap at all, given the error of the correction for the cell's size.", "HSE06 often makes so wide a gap too narrow, by a few tenths of an eV or, in the widest, by over 2 eV, so levels may lie further from one edge or both than is given, and one just inside the true gap may be missed."]}, "run_times": {"this_property": ["Our DFT code, r²SCAN single point (4 atoms, 196 k-points): 6 s on 4 vCPUs (Intel Xeon).", "Our DFT code, HSE06 single point with band energies (4 atoms, 196 k-points, bands at 2 k-points): 16 s on 16 vCPUs (AMD EPYC).", "Our DFT code, r²SCAN single point with band energies (4 atoms, 256 k-points, bands at 4 k-points): 6 s on 4 vCPUs (Intel Xeon).", "Our DFT code, r²SCAN DFPT Γ-point phonons, permittivity and Born charges with their ground state (4 atoms, 242 k-points, further k-points of its own for the field's response): 27 s on 4 vCPUs (Intel Xeon).", "pydefect, finite-size charge corrections, 51 runs: 1 to 3 s each on 4 vCPUs, summing to 98 s.", "Its runs, timed or not, include those on the perfect crystal, and the semilocal search for the defect's structures."]}}